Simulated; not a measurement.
{"formula": "LaInGe", "space_group": "Cmcm", "property": "electric field gradients and quadrupole couplings", "method": {"name": "r²SCAN", "program": "dft", "known_error": "In our tests on 74 crystals, 83 quadrupole couplings of various elements lay typically 10% from the measured ones, and within 25% four times in five, though small ones can be far off."}, "notes": ["The gradients are for atoms at rest. Vzz is the tensor's principal value of largest size. A coupling is the size of eQVzz/h, for the isotope's tabulated quadrupole moment Q (Stone, IAEA, INDC(NDS)-0833, 2021).", "Spin–orbit coupling is left out, which can move the gradients at and beside In. In our tests it moved some heavy elements' by next to nothing, and Bi's in Bi₂Se₃ by over half."], "caution": "Some of these results are doubtful; see the notes after them.", "structure": {"cell": {"a": 4.499, "b": 11.034, "c": 6.239}, "sites": [["La", "4c", 0, 0.3153, 0.25], ["In", "4a", 0, 0, 0], ["Ge", "4c", 0, 0.6148, 0.25]], "relaxed_in": "r²SCAN", "starting_structure": "a calculated one from the Alexandria database"}, "values": {"sites": {"La": {"Vzz_1e21_V_per_m2": -1.6, "asymmetry": 0.88, "isotope": "139La", "quadrupole_coupling_size_MHz": 7.97, "highest_NQR_line_MHz": 1.57}, "In": {"Vzz_1e21_V_per_m2": -11.9, "asymmetry": 0.33, "Vzz_axis": "at 80° to its shortest bond (to Ge)", "isotope": "115In", "quadrupole_coupling_size_MHz": 222, "highest_NQR_line_MHz": 36.6}, "Ge": {"Vzz_1e21_V_per_m2": 9.12, "asymmetry": 0.74, "isotope": "73Ge", "quadrupole_coupling_size_MHz": 43.2, "highest_NQR_line_MHz": 6.87}}}, "ground_state": {"method": "r²SCAN", "program": "dft", "energy_above_hull_meV_per_atom": 46, "magnetic_order": "none"}, "notes_on_the_results": {"notes": ["By Löwdin's projections, In's p orbital along the axis of Vzz holds 0.81 electrons, and the two across it 0.58 each on average. These counts move charge from anions to cations, so they compare only between sites with like neighbours, and to about 0.03 electron. In our tests such counts followed large changes of a gradient, but not always those of about 10%.", "At La and Ge, a coarser mesh of k-points may change the gradient by up to a quarter, or by 0.04 × 10²¹ V/m² where it is small.", "Where the asymmetry is near 1, Vzz's sign and axis say little."]}, "run_times": {"this_property": ["r²SCAN single point with electric field gradients (6 atoms, 2,640 k-points): 18 s on 16 vCPUs (AMD EPYC).", "r²SCAN single point with electric field gradients (6 atoms, 1,120 k-points): 25 s on 4 vCPUs (AMD EPYC).", "r²SCAN single point (6 atoms, 600 k-points): 21 s on 4 vCPUs (AMD EPYC).", "Together these used 7.9 vCPU-minutes."]}}